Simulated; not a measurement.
{"formula": "Ti9InGa2", "space_group": "P4/mmm", "property": "plasma frequency and Fermi velocity", "method": {"name": "r²SCAN", "program": "The DFT code and BoltzTraP2 26.3.1", "known_error": "In our tests on 28 metals, its plasma frequencies missed the measured ones by 13% in the median and were mostly too high, most of all in the magnets Fe and FeSn, at 1.7 and 2.6 times the measured."}, "notes": ["BoltzTraP2 interpolated the bands from 2484 irreducible k-points. The sums over the Fermi surface are at 300 K, without spin–orbit coupling. The plasma frequency is Drude's, unscreened. All electrons are taken to have one mean free path λ, which isn't calculated. Correlations that make electrons heavier are left out.", "These are the figures of the magnetic order that is given, and can change much with that order.", "The remaining notes are on the crystal's structure and ground state.", "r²SCAN can give a metal moments that are too large, or that the real one lacks, and can choose the wrong order."], "caution": "The crystal's structure or ground state is in some doubt; see the notes after the results.", "structure": {"cell": {"a": 4.088, "c": 12.083}, "sites": [["Ti", "1a", 0, 0, 0], ["Ti", "2e", 0, 0.5, 0.5], ["Ti", "2g", 0, 0, 0.338], ["Ti", "4i", 0, 0.5, 0.1757], ["In", "1c", 0.5, 0.5, 0], ["Ga", "2h", 0.5, 0.5, 0.3369]], "relaxed_in": "r²SCAN", "starting_structure": "a calculated one from the Alexandria database"}, "values": {"plasma_frequency_eV": 2.49, "rms_fermi_velocity_1e5_m_per_s": 2.18, "resistivity_times_mean_free_path_1e-16_ohm_m2": 18.3, "lowest_plasma_frequency_eV": 2.42, "highest_plasma_frequency_eV": 2.53, "resistivity_times_mean_free_path_along_best_axis_1e-16_ohm_m2": 17.6, "resistivity_times_mean_free_path_along_worst_axis_1e-16_ohm_m2": 19.9}, "ground_state": {"method": "r²SCAN", "program": "dft", "energy_above_hull_meV_per_atom": 19, "magnetic_order": "antiferromagnetic", "kind_of_order_is_decided_in_this_method": false}, "notes_on_the_results": {"notes": ["The plasma frequency is 2.53 eV in the ab plane and 2.42 along c, with a root mean square of 2.49. On their own k-mesh, these sums have 0.84 states per eV and atom at the Fermi level.", "The resistivity times λ is 17.6 × 10⁻¹⁶ Ω m² in the ab plane and 19.9 along c, with a harmonic mean of 18.3.", "The remaining notes are on the crystal's structure and ground state.", "The magnetic order is undecided, since the lowest states are too close to rank with confidence."]}, "run_times": {"this_property": ["r²SCAN single point with band energies, 18 runs (24 atoms, 242 k-points, spin-polarised): from 52 s (bands at 36 k-points) to 3.9 min (bands at 320 k-points) on 16 vCPUs (AMD EPYC), summing to 50 min.", "BoltzTraP2, band interpolation and Boltzmann transport, 6 runs (24 atoms, 40 bands): from 8 s (36 irreducible k-points) to 79 s (2,484 irreducible k-points) on 4 vCPUs (AMD EPYC), summing to 2.2 min.", "Together these used 14 vCPU-hours."]}}